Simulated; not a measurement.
{"formula": "Ca3Au2Ga7", "space_group": "R-3m", "property": "electric field gradients and quadrupole couplings", "method": {"name": "r²SCAN", "program": "dft", "known_error": "These runs use's own PAW data, which differ from the ground state's."}, "notes": ["The gradients are for atoms at rest. Vzz is the tensor's principal value of largest size. A coupling is the size of eQVzz/h, for the isotope's tabulated quadrupole moment Q (Stone, IAEA, INDC(NDS)-0833, 2021). A site's number counts its element's sites in the structure's order.", "Spin–orbit coupling is left out, which can move the gradients at and beside Au. In our tests it moved some heavy elements' by next to nothing, and Bi's in Bi₂Se₃ by over half."], "caution": "Some of these results are doubtful; see the notes after them.", "values": {"sites": {"Ca1": {"Vzz_1e21_V_per_m2": 2.49, "asymmetry": 0.0, "isotope": "43Ca", "quadrupole_coupling_size_MHz": 2.46, "highest_NQR_line_MHz": 0.527}, "Ca2": {"Vzz_1e21_V_per_m2": -0.06, "asymmetry": 0.0, "isotope": "43Ca", "quadrupole_coupling_size_MHz": 0.061, "highest_NQR_line_MHz": 0.013}, "Au": {"Vzz_1e21_V_per_m2": -8.97, "asymmetry": 0.0, "Vzz_axis": "along c", "isotope": "197Au", "quadrupole_coupling_size_MHz": 119, "highest_NQR_line_MHz": 59.3}, "Ga1": {"Vzz_1e21_V_per_m2": 2.09, "asymmetry": 0.0, "isotope": "69Ga", "quadrupole_coupling_size_MHz": 8.65, "highest_NQR_line_MHz": 4.32}, "Ga2": {"Vzz_1e21_V_per_m2": 3.38, "asymmetry": 0.67, "isotope": "69Ga", "quadrupole_coupling_size_MHz": 14.0, "highest_NQR_line_MHz": 7.49}}}, "structure": {"cell": {"a": 5.558, "c": 26.436}, "sites": [["Ca", "3a", 0, 0, 0], ["Ca", "6c", 0, 0, 0.1433], ["Au", "6c", 0, 0, 0.338], ["Ga", "3b", 0, 0, 0.5], ["Ga", "18h", 0.1607, 0.8393, 0.2504]], "relaxed_in": "r²SCAN", "starting_structure": "a calculated one from the Alexandria database"}, "ground_state": {"method": "r²SCAN", "program": "dft", "energy_above_hull_meV_per_atom": 106, "magnetic_order": "none"}, "notes_on_the_results": {"notes": ["By Löwdin's projections in the DFT code, Au's d orbitals hold 9.60 electrons, and dxy + dx²−y² − (dxz + dyz)/2 − dz² is +0.09, with z along the axis of Vzz. These counts move charge from anions to cations, so they compare only between sites with like neighbours, and to about 0.03 electron. A positive imbalance makes Vzz more positive, but uneven p orbitals, which aren't counted, often outweigh it.", "The gradient at Au is less sure than the known error says. Those of linear gold(I) were 11 to 38% too small, and those of square-planar gold(III) up to 1.9 mm/s off, most of all where the measured one is near zero.", "At Ca1, Ca2, Ga1 and Ga2, a coarser mesh of k-points may change the gradient by up to a quarter, or by 0.04 × 10²¹ V/m² where it is small."]}, "run_times": {"this_property": ["r²SCAN single point with electric field gradients (12 atoms, 864 k-points): 44 s on 4 vCPUs (Intel Xeon).", "r²SCAN single point with electric field gradients on a coarser k-mesh as a check (12 atoms, 392 k-points): 51 s on 4 vCPUs (Intel Xeon).", "r²SCAN single point (12 atoms, 392 k-points): 74 s on 4 vCPUs (Intel Xeon).", "Together these used 11 vCPU-minutes."]}}